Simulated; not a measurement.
{"material": "amorphous Ge₃₇Sn₁₃Te₂₉Se₂₁", "nominal_atomic_percent": {"Ge": 37.0, "Se": 21.0, "Sn": 13.0, "Te": 29.0}, "how_its_cells_were_made": "A learned potential (a NEP) cooled 6 melts of about 100 atoms (starting temperature 1200 K) at 0.7 to 2.1 K/ps, under 0.3 GPa, and another, PET-MAD, annealed them. VASP, in r²SCAN+rVV10 without spin, then relaxed each glass's atoms and volume at 0 K. The melts were cooled under a load, which was chosen to bring six trial glasses near their measured densities. So fast a quench leaves more disorder than a real glass has, and the composition may really crystallise or unmix.", "cell": "Number 6 of 6. One cell's values scatter about the glass's.", "atoms_in_the_cell": {"Ge": 37, "Se": 21, "Sn": 13, "Te": 29}, "structure": {"method": "A learned potential's quench, last relaxed in r²SCAN+rVV10 by our DFT code.", "cubic_cell_side_angstrom": 14.409, "positions_angstrom": {"Ge": [[3.92, 7.52, 6.67], [4.58, 8.87, 10.78], [3.09, 13.13, 5.25], [0.94, 3.39, 9.49], [5.4, 6.44, 10.49], [9.13, 3.13, 14.17], [8.43, 5.31, 0.9], [1.76, 10.75, 12.47], [11.8, 1.09, 10.19], [7.59, 14.02, 3.85], [13.46, 7.08, 8.14], [11.68, 4.81, 10.8], [5.97, 12.0, 12.71], [8.09, 0.76, 13.82], [6.71, 3.77, 8.39], [9.98, 0.68, 6.74], [11.22, 4.18, 13.16], [9.78, 7.11, 8.13], [7.69, 5.94, 7.48], [13.8, 5.91, 0.67], [14.4, 0.81, 6.74], [7.21, 9.42, 0.85], [4.87, 3.31, 12.2], [4.25, 3.34, 7.74], [9.14, 13.72, 1.33], [7.81, 1.81, 7.27], [14.03, 5.56, 10.15], [4.19, 11.8, 9.12], [2.21, 0.09, 3.42], [5.09, 13.16, 0.57], [0.03, 2.91, 1.78], [6.24, 6.12, 3.62], [9.74, 3.4, 3.73], [2.76, 13.84, 1.05], [0.37, 10.25, 6.92], [10.32, 6.48, 2.27], [5.57, 13.27, 5.32]], "Se": [[11.58, 5.92, 7.11], [9.23, 13.13, 5.53], [5.74, 8.3, 2.92], [13.64, 11.59, 11.9], [1.49, 11.86, 0.5], [0.71, 3.31, 7.14], [5.25, 11.71, 2.52], [3.69, 1.98, 3.5], [8.28, 11.43, 13.66], [0.3, 7.76, 6.15], [2.1, 1.25, 14.1], [6.2, 0.89, 1.09], [12.89, 9.23, 8.94], [6.43, 4.42, 1.99], [6.29, 7.9, 7.48], [6.2, 10.58, 10.13], [5.94, 11.1, 6.29], [2.13, 13.97, 7.27], [3.82, 5.59, 12.22], [10.93, 3.1, 9.28], [0.02, 0.66, 4.2]], "Sn": [[9.23, 12.39, 11.28], [12.4, 8.94, 11.62], [1.85, 3.92, 4.26], [3.17, 10.01, 1.95], [4.04, 2.79, 0.69], [7.68, 9.12, 5.21], [14.24, 11.77, 3.23], [0.62, 12.44, 9.57], [13.59, 13.8, 13.58], [7.89, 12.03, 7.91], [4.64, 6.73, 0.2], [12.3, 8.41, 4.65], [11.63, 10.02, 0.45]], "Te": [[10.91, 0.25, 12.5], [7.26, 3.76, 10.95], [4.39, 9.47, 13.41], [12.6, 11.24, 5.54], [10.46, 1.76, 1.64], [2.96, 12.97, 11.37], [13.86, 8.95, 2.12], [11.3, 13.64, 8.46], [8.53, 6.05, 4.99], [7.4, 7.11, 13.62], [3.37, 5.81, 8.72], [2.0, 4.96, 1.52], [0.32, 7.17, 12.04], [7.01, 14.38, 11.52], [9.85, 9.56, 7.24], [13.68, 3.42, 13.61], [11.86, 12.78, 1.4], [11.2, 6.67, 14.08], [9.54, 9.25, 2.4], [2.39, 9.67, 9.42], [3.39, 2.29, 10.13], [4.44, 5.2, 5.24], [7.37, 2.19, 4.7], [2.38, 10.62, 4.86], [10.03, 6.87, 10.69], [12.88, 4.8, 3.07], [11.48, 2.34, 5.47], [5.9, 0.09, 7.77], [14.37, 1.08, 10.53]]}}, "density": {"method": "The volume that VASP's r²SCAN+rVV10 gave after the learned potential's quench.", "known_error": "It was about 4% under the measured density in 32 chalcogenide glasses and films.", "g_per_cm3": 5.32}, "thermal_conductivity": {"method": "Calculated by the harmonic theory of Allen and Feldman, in r²SCAN+rVV10 without spin, by our plane-wave PAW DFT code. That relaxed the cell's atoms again at its volume, to 0.003 eV/Å, and found its force constants by perturbation theory, at 300 eV and Γ. They were interpolated to 4×4×4 wavevectors. The long-ranged forces of the Born charges are left out in this cell, where the filled and empty levels at that k-point, which may be a defect's, lie within 0.5 eV, and the levels there are smeared by 0.05 eV. A mode's diffusivity sums its couplings to the others by the heat flux, and we gave that sum's delta function a Gaussian's standard deviation of 0.34 meV, which is four spacings of the lower half of the modes. The modes have Bose–Einstein statistics, and the structure is frozen at every temperature. Anharmonicity, the long free paths of sound waves, any electrons' heat and a film's interfaces are left out.", "known_error": "It usually reads low, and it failed its check on changes. For about 35 chalcogenide glasses and films at room temperature, it gave a median of about 0.75 of the measured value, and 0.6 to 1.15 for eight in ten. Most bulk selenides read about 0.7, as did Ge₂Sb₂Te₅, the best-measured film, while one laboratory's films and two Te-rich glasses mostly read high. It followed the changes among bulk Ge–Ga–Se glasses, but among like tellurides it did worse than assuming none. Other temperatures are unchecked, and many such glasses soften or crystallise below 600 K.", "at_300_k_w_per_m_k": 0.169, "along_x_y_and_z_at_300_k_w_per_m_k": [0.165, 0.172, 0.171], "by_temperature_w_per_m_k": {"100 K": 0.156, "150 K": 0.164, "200 K": 0.167, "250 K": 0.169, "300 K": 0.169, "400 K": 0.17, "500 K": 0.171, "600 K": 0.171}}, "notes_on_the_results": {"remarks": ["1 of the 6 melts showed Bragg peaks at first, and ended amorphous only when cooled again, faster."]}, "run_times": ["r²SCAN+rVV10 relaxation, perturbation theory and Allen–Feldman sums in our DFT code (100 atoms): 1,150 s on 16 vCPUs (AMD EPYC)."]}